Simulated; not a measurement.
{"formula": "Sr2InHfO6", "space_group": "P2_1/c", "property": "a calculation that gave no result", "of": {"calculation": "the phonons' Boltzmann equation", "settings": {"functional": "r2SCAN", "temperature": 300, "grain": 100}}, "method": {"name": "the phonons' Boltzmann equation, for the crystal as relaxed in r²SCAN", "program": "dft"}, "notes": ["The remaining notes are on the crystal's structure and ground state.", "r²SCAN can give a metal moments that are too large, or that the real one lacks, and can choose the wrong order."], "caution": "The crystal's structure or ground state is in some doubt; see the notes after the results.", "structure": {"cell": {"a": 5.795, "b": 5.851, "c": 10.043, "beta": 125.16}, "sites": [["Sr", "4e", 0.2408, 0.0356, 0.749], ["In", "2a", 0, 0, 0], ["Hf", "2d", 0.5, 0, 0.5], ["O", "4e", 0.178, 0.2085, 0.4609], ["O", "4e", 0.2512, 0.7184, 0.4585], ["O", "4e", 0.3312, 0.0215, 0.2547]], "relaxed_in": "r²SCAN", "starting_structure": "a calculated one from the Alexandria database"}, "ground_state": {"method": "r²SCAN", "program": "dft", "energy_above_hull_meV_per_atom": 106, "magnetic_order": "ferromagnetic"}, "notes_on_the_results": {"notes": ["The conductivity isn't settled, since in 2 of the first 2 pairs of displaced supercells the electrons settled with other magnetic moments than the crystal's at rest. The supercells have other k-points and another smearing than the ground state, which can change a metal's moments too.", "The remaining notes are on the crystal's structure and ground state.", "The crystal's carriers and moments are those of holes in its anions' p bands. A functional without exact exchange spreads such holes too far, and so can a hybrid on the same symmetric structure. A real crystal would probably trap them, on single anions or in bonds between two, and not be a magnetic metal."]}, "run_times": {"this_calculation": ["Drawing of randomly displaced supercells: 2 s on 4 vCPUs (AMD EPYC).", "r²SCAN single point, 4 runs (spin-polarised): from 38 s (60 atoms, 3×3×3 k-mesh) to 2.6 min (100 atoms, 18 k-points) on 16 vCPUs, summing to 6.5 min.", "Together these used 1.7 vCPU-hours."]}}